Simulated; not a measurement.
{"formula": "Sc2Mg3Ag", "space_group": "Pmm2", "property": "plasma frequency and Fermi velocity", "method": {"name": "r²SCAN", "program": "The DFT code and BoltzTraP2 26.3.1", "known_error": "In our tests on 28 metals, its plasma frequencies missed the measured ones by 13% in the median and were mostly too high, most of all in the magnets Fe and FeSn, at 1.7 and 2.6 times the measured."}, "notes": ["BoltzTraP2 interpolated the bands from 680 irreducible k-points. The sums over the Fermi surface are at 300 K, without spin–orbit coupling. The plasma frequency is Drude's, unscreened. All electrons are taken to have one mean free path λ, which isn't calculated. Correlations that make electrons heavier are left out.", "These are the figures of the magnetic order that is given, and can change much with that order."], "caution": "The crystal's structure or ground state is in some doubt; see the notes after the results.", "values": {"plasma_frequency_eV": 3.94, "rms_fermi_velocity_1e5_m_per_s": 3.96, "resistivity_times_mean_free_path_1e-16_ohm_m2": 13.8, "lowest_plasma_frequency_eV": 3.43, "highest_plasma_frequency_eV": 4.55, "resistivity_times_mean_free_path_along_best_axis_1e-16_ohm_m2": 10.6, "resistivity_times_mean_free_path_along_worst_axis_1e-16_ohm_m2": 18.0, "spin_polarisation_of_current_percent": 11}, "structure": {"cell": {"a": 3.169, "b": 4.898, "c": 8.5}, "sites": [["Sc", "1a", 0, 0, 0], ["Sc", "1b", 0, 0.5, 0.4671], ["Mg", "1c", 0.5, 0, 0.3157], ["Mg", "1c", 0.5, 0, 0.6531], ["Mg", "1d", 0.5, 0.5, 0.825], ["Ag", "1d", 0.5, 0.5, 0.1523]], "relaxed_in": "r²SCAN", "starting_structure": "a calculated one from the Alexandria database"}, "ground_state": {"method": "r²SCAN", "program": "dft", "energy_above_hull_meV_per_atom": 71, "magnetic_order": "ferromagnetic", "kind_of_order_is_decided_in_this_method": false}, "notes_on_the_results": {"notes": ["The plasma frequency is 4.55 eV along a, 3.74 along b and 3.43 along c, with a root mean square of 3.94.", "The resistivity times λ is 10.6 × 10⁻¹⁶ Ω m² along a, 15.0 along b and 18.0 along c, with a harmonic mean of 13.8.", "The mean plasma frequency is 2.93 eV for the majority spin and 2.63 eV for the minority spin, which add in squares. In these sums the two spins have 0.52 and 0.31 states per eV and atom, with root-mean-square velocities of 3.72 and 4.32 × 10⁵ m/s. With one relaxation time, the current's spin polarisation is 11%, in favour of the majority spin.", "The remaining notes are on the crystal's structure and ground state.", "The magnetic order is undecided, since the lowest states are too close to rank with confidence. DFT often gives a metal weak moments that the real one lacks, so this one's may not be real."]}, "run_times": {"this_property": ["r²SCAN single point with band energies, 5 runs (6 atoms, 616 k-points, spin-polarised): from 19 s to 63 s (both of those: bands at 320 k-points) on 16 vCPUs, summing to 3.3 min.", "BoltzTraP2, band interpolation and Boltzmann transport, 3 runs (6 atoms, 14 bands): from 7 s (112 irreducible k-points) to 13 s (680 irreducible k-points) on 4 vCPUs (AMD EPYC), summing to 30 s.", "Together these used 55 vCPU-minutes."]}}